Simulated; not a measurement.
{"material": "amorphous Si₄₆N₃₄C₂₀ at 2.993 g/cm³", "nominal_atomic_percent": {"C": 20.0, "N": 34.0, "Si": 46.0}, "how_its_cells_were_made": "Learned potentials (NEPs) cooled 6 melts of about 100 atoms (starting temperature 4200 to 4600 K) at 9.2 to 40 K/ps, at the stated density. Of several coolings of each, the amorphous one of lowest energy was annealed by the learned potential PET-MAD. The amorphous ones were 1 from NEP89 and 4 from the NEP fitted to PBEsol. VASP, in r²SCAN+rVV10 without spin, then relaxed each glass's atoms at 0 K. Springs hindered gas molecules from forming while it was hot. The density is an input. So fast a quench leaves far more dangling bonds than a real film has, and the composition may really crystallise or unmix.", "remarks": ["Some of these results are doubtful; see the notes after them."], "cell": "Number 3 of 5. One cell's values scatter about the glass's.", "atoms_in_the_cell": {"C": 20, "N": 34, "Si": 46}, "structure": {"method": "A learned potential's quench, last relaxed in r²SCAN+rVV10 by our DFT code.", "cubic_cell_side_angstrom": 10.367, "positions_angstrom": {"C": [[5.38, 3.85, 9.89], [7.7, 6.92, 5.5], [8.55, 7.52, 0.32], [5.1, 8.08, 10.31], [10.27, 5.51, 4.47], [9.85, 0.83, 2.78], [2.46, 0.52, 2.81], [8.2, 8.21, 9.56], [6.14, 5.02, 9.9], [9.12, 4.67, 10.31], [7.68, 10.14, 4.5], [6.67, 5.77, 5.01], [0.79, 6.86, 9.42], [1.7, 7.92, 3.81], [3.73, 2.37, 4.72], [8.66, 7.94, 8.16], [7.56, 4.15, 5.31], [7.84, 3.05, 4.16], [7.55, 2.97, 8.35], [2.52, 4.87, 3.46]], "N": [[0.76, 9.16, 1.1], [1.35, 7.49, 6.77], [0.12, 2.25, 7.08], [8.53, 0.43, 7.37], [6.25, 8.48, 2.55], [5.45, 4.09, 3.18], [7.87, 9.94, 1.37], [3.44, 6.16, 8.54], [3.51, 1.99, 9.65], [2.81, 4.93, 0.53], [0.48, 9.77, 8.52], [1.23, 4.06, 9.02], [4.99, 4.09, 6.67], [6.13, 0.69, 9.9], [9.81, 5.19, 7.22], [5.66, 1.11, 2.99], [3.78, 6.55, 5.69], [9.15, 8.03, 3.03], [9.78, 8.84, 5.8], [10.08, 1.83, 9.5], [4.5, 6.69, 2.96], [6.25, 9.33, 6.96], [6.23, 1.61, 6.13], [3.63, 8.69, 7.69], [7.2, 5.91, 2.11], [0.88, 3.21, 1.48], [5.81, 6.69, 7.6], [1.47, 0.13, 5.57], [7.21, 2.97, 1.2], [4.27, 10.21, 5.2], [0.95, 2.61, 4.28], [0.52, 6.1, 1.73], [1.98, 4.17, 6.26], [3.74, 2.76, 1.79]], "Si": [[4.37, 0.59, 10.18], [3.75, 3.46, 0.21], [4.02, 1.09, 2.01], [1.21, 8.69, 9.81], [8.78, 1.42, 4.17], [3.26, 1.51, 7.97], [0.19, 6.8, 3.28], [0.92, 1.86, 2.66], [4.66, 8.01, 1.85], [7.53, 4.68, 0.9], [5.94, 5.7, 3.3], [10.35, 6.82, 7.76], [7.7, 7.57, 1.97], [1.23, 4.31, 4.64], [3.13, 6.57, 4.03], [3.83, 3.58, 3.31], [0.1, 3.34, 10.28], [6.55, 3.24, 6.68], [5.2, 1.29, 4.78], [2.82, 0.7, 4.62], [6.6, 2.41, 9.96], [8.99, 1.91, 8.11], [8.93, 5.42, 5.62], [1.09, 8.7, 5.47], [3.59, 8.93, 9.45], [9.51, 9.39, 7.47], [0.27, 1.47, 5.42], [1.66, 4.78, 1.83], [7.98, 4.8, 8.74], [2.13, 5.54, 9.45], [3.48, 3.23, 6.37], [7.2, 0.21, 6.26], [0.73, 3.96, 7.4], [2.15, 9.1, 2.34], [7.06, 7.73, 7.09], [3.03, 7.17, 7.14], [9.6, 9.75, 1.86], [8.52, 8.46, 4.67], [5.14, 6.49, 9.2], [6.88, 9.48, 10.27], [0.98, 1.1, 8.43], [4.55, 9.88, 6.9], [6.66, 2.88, 2.85], [9.93, 6.28, 0.3], [6.82, 10.08, 2.87], [5.25, 5.75, 6.25]]}}, "density": {"method": "It's an input.", "g_per_cm3": 2.99}, "pressure": {"method": "The static pressure at that density, in r²SCAN+rVV10 by our DFT code.", "known_error": "It was within 1.5 GPa of VASP's in 19 films. It depends on the quench, and isn't a prediction of a deposited film's stress.", "gpa": -4.4}, "thermal_conductivity": {"method": "Calculated by the harmonic theory of Allen and Feldman, in r²SCAN+rVV10 without spin, by our plane-wave PAW DFT code. That relaxed the cell's atoms again at its volume, to 0.003 eV/Å, and found its force constants by perturbation theory, at 500 eV and the k-point (¼, ¼, ¼). They were interpolated to 4×4×4 wavevectors, with the long-ranged forces of the Born charges. A mode's diffusivity sums its couplings to the others by the heat flux, and we gave that sum's delta function a Gaussian's standard deviation of 1.8 meV, which is four spacings of the lower half of the modes. The modes have Bose–Einstein statistics, and the structure is frozen at every temperature. Anharmonicity, the long free paths of sound waves, any electrons' heat and a film's interfaces are left out.", "known_error": "It failed its check, and can read far too low. For 17 films of silicon nitride, silicon and carbon at room temperature, it gave a median 0.7 of the measured value, and 0.4 to 1.0 for eight in ten. It told them apart no better than one constant does. Hydrogenated silicon came out at a third of the measured value, and a bulk diamond-like carbon at under a tenth. Three carbon films read 0.8 to 1.5 at room temperature, and 0.4 to 0.9 at 100 K.", "cautions": ["Some of these results are doubtful; see the notes after them."], "at_300_k_w_per_m_k": 1.44, "along_x_y_and_z_at_300_k_w_per_m_k": [1.48, 1.42, 1.42], "by_temperature_w_per_m_k": {"100 K": 0.54, "150 K": 0.877, "200 K": 1.13, "250 K": 1.31, "300 K": 1.44, "400 K": 1.6, "500 K": 1.7, "600 K": 1.76}, "notes_on_the_results": {"cautions": ["In this cell, halving or doubling the Gaussian changes the value at 100 K by 23%."]}}, "dielectric_response": {"method": "Perturbation theory in r²SCAN+rVV10 by our DFT code, on a shifted 2×2×2 mesh, with the ions' part from the harmonic modes at Γ. One soft mode can dominate that part in a cell.", "known_error": "These weren't checked against measurements, and defect levels in a quenched cell's gap can inflate them. In 16 cells the electronic constant was a median 7% above that of a method in VASP, and the static one 11%.", "electronic_dielectric_constant": 6.34, "static_dielectric_constant": 11.9, "mean_born_charges_e": {"C": -2.03, "N": -2.84, "Si": 2.98}}, "notes_on_the_results": {"remarks": ["1 of the 6 melts ended with crystallites or stacked layers, and is left out."]}, "run_times": ["r²SCAN+rVV10 relaxation, perturbation theory with a field and Allen–Feldman sums in our DFT code (100 atoms): 522 s on 16 vCPUs (AMD EPYC)."]}